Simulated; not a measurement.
{"material": "amorphous Si₅₇Y₂₇Al₁₆ oxide", "nominal_atomic_percent": {"Al": 5.75, "O": 64.09, "Si": 20.47, "Y": 9.69}, "how_its_cells_were_made": "The learned potential PET-MAD-S 1.6 cooled 6 melts of about 103 atoms (starting temperature 4000 to 4200 K) at 87 to 91 K/ps, with its pressure corrected to DFT's, to 45% of their starting temperature, and then to 300 K in a few ps. VASP, in r²SCAN+rVV10 without spin, then relaxed each glass's atoms and volume at 0 K. Springs kept the hot anions from pairing. So fast a quench leaves more disorder than a real glass has, and the composition may really crystallise or unmix.", "cell": "Number 2 of 6. One cell's values scatter about the glass's.", "atoms_in_the_cell": {"Al": 6, "O": 66, "Si": 21, "Y": 10}, "structure": {"method": "A learned potential's quench, last relaxed in r²SCAN+rVV10 by our DFT code.", "cubic_cell_side_angstrom": 11.111, "positions_angstrom": {"Al": [[1.36, 6.31, 5.34], [9.39, 2.75, 8.71], [2.49, 9.08, 0.25], [4.63, 1.14, 6.89], [4.05, 6.81, 6.5], [10.68, 0.69, 1.98]], "O": [[3.88, 3.61, 1.52], [3.38, 11.06, 7.49], [7.27, 4.46, 0.43], [9.43, 5.88, 8.16], [1.89, 2.39, 5.13], [9.68, 8.42, 9.02], [1.83, 0.7, 9.79], [7.9, 8.61, 10.93], [10.9, 1.42, 0.35], [0.71, 5.79, 1.23], [8.34, 10.52, 8.19], [10.83, 10.15, 7.22], [7.13, 0.99, 0.76], [2.66, 7.53, 5.59], [6.08, 1.64, 7.66], [10.58, 10.53, 9.84], [4.02, 3.56, 4.12], [7.63, 1.28, 4.85], [1.4, 10.92, 5.32], [8.38, 1.92, 9.83], [0.39, 6.02, 9.74], [10.86, 1.8, 8.7], [6.18, 7.84, 1.56], [3.83, 8.19, 0.96], [9.49, 5.4, 5.61], [0.47, 6.03, 3.81], [4.92, 8.38, 6.49], [4.23, 9.47, 3.08], [5.87, 9.76, 9.08], [3.96, 6.27, 8.16], [9.69, 2.96, 4.77], [3.11, 4.03, 9.46], [4.31, 0.74, 9.78], [5.85, 4.95, 2.95], [10.83, 8.98, 4.81], [2.76, 6.41, 10.55], [1.01, 8.13, 0.18], [3.17, 0.48, 3.73], [3.04, 9.47, 9.76], [9.83, 3.97, 9.98], [9.57, 4.75, 2.15], [9.07, 6.45, 10.6], [4.61, 7.07, 3.54], [4.03, 2.79, 6.54], [10.15, 10.18, 2.04], [7.25, 6.78, 3.95], [2.32, 10.4, 1.4], [5.26, 0.11, 5.53], [0.82, 1.24, 3.01], [0.27, 6.78, 6.61], [4.58, 0.55, 1.47], [9.72, 7.26, 2.28], [6.91, 4.53, 8.85], [8.79, 7.76, 6.41], [6.44, 10.98, 3.09], [7.4, 9.75, 5.14], [5.13, 5.6, 10.4], [2.42, 4.92, 5.77], [7.08, 7.36, 8.82], [9.25, 1.55, 2.65], [8.77, 3.3, 7.19], [10.01, 0.36, 4.99], [5.24, 5.74, 5.67], [7.28, 4.08, 5.25], [5.57, 2.87, 10.39], [5.98, 2.43, 2.68]], "Si": [[5.8, 6.08, 4.18], [3.05, 3.5, 5.41], [10.72, 5.87, 2.47], [9.81, 9.98, 8.46], [3.53, 10.79, 2.36], [9.14, 1.54, 4.29], [6.11, 0.99, 1.96], [4.76, 8.08, 2.29], [4.86, 3.63, 2.76], [0.2, 0.92, 9.94], [3.68, 5.5, 9.54], [10.0, 5.49, 9.6], [9.82, 6.53, 6.72], [6.24, 4.33, 10.27], [3.15, 10.97, 9.14], [8.81, 3.94, 5.7], [10.98, 10.33, 5.61], [1.72, 1.06, 4.27], [1.23, 6.52, 11.01], [6.67, 11.11, 4.69], [8.37, 7.67, 9.69]], "Y": [[3.51, 2.48, 10.86], [10.01, 8.85, 0.58], [8.88, 8.34, 4.27], [7.74, 6.06, 1.82], [6.17, 3.77, 7.03], [3.48, 9.57, 5.48], [6.89, 8.98, 7.26], [5.57, 8.16, 10.37], [8.72, 2.76, 0.67], [6.6, 0.73, 9.58]]}}, "density": {"method": "The volume that VASP's r²SCAN+rVV10 gave after the learned potential's quench.", "known_error": "It was 4% from the measured density (root mean square) in 45 oxide glasses and dense films.", "g_per_cm3": 3.26}, "thermal_conductivity": {"method": "Calculated by the harmonic theory of Allen and Feldman, in r²SCAN+rVV10 without spin, by our plane-wave PAW DFT code. That relaxed the cell's atoms again at its volume, to 0.003 eV/Å, and found its force constants by perturbation theory, at 500 eV and Γ. They were interpolated to 4×4×4 wavevectors, with the long-ranged forces of the Born charges. A mode's diffusivity sums its couplings to the others by the heat flux, and we gave that sum's delta function a Gaussian's standard deviation of 1.4 meV, which is four spacings of the lower half of the modes. The modes have Bose–Einstein statistics, and the structure is frozen at every temperature. Anharmonicity, the long free paths of sound waves, any electrons' heat and a film's interfaces are left out.", "known_error": "It usually reads low, and it failed its check on films. For about 55 bulk oxide glasses at room temperature, it gave a median 0.8 of the measured value, and 0.65 to 1.1 for eight in ten. About a quarter of those were measured as diffusivities, which we multiplied by our own heat capacities. For 19 oxide and nitride films the median was 0.8 too, but that range was 0.5 to 1.6, and it predicted the changes between one laboratory's films no better than assuming none. In–Zn and In–Ga–Zn oxides read 0.45 to 0.75, and no oxide of Hf or Zr could be checked. Other temperatures are nearly unchecked, and the cold values can be much lower still, as Si₃N₄'s was at 100 K.", "at_300_k_w_per_m_k": 0.836, "along_x_y_and_z_at_300_k_w_per_m_k": [0.845, 0.824, 0.838], "by_temperature_w_per_m_k": {"100 K": 0.429, "150 K": 0.589, "200 K": 0.699, "250 K": 0.778, "300 K": 0.836, "400 K": 0.914, "500 K": 0.962, "600 K": 0.993}}, "dielectric_response": {"method": "Perturbation theory in r²SCAN+rVV10 by our DFT code, on a shifted 2×2×2 mesh, with the ions' part from the harmonic modes at Γ. One soft mode can dominate that part in a cell.", "known_error": "These weren't themselves checked against measurements. In 356 oxide cells both constants were a median 2% above those of a method in VASP, whose static constant erred by about 25% against measured oxides. That one was 1.6 to 1.8 times too high for five of nine films with much La or Zr, and only 0.4 to 0.6 of the four highest measured constants, those of Nb₂O₅, SrTa₂O₆, LaLuO₃ and a bismuth borate.", "electronic_dielectric_constant": 2.73, "static_dielectric_constant": 7.85, "mean_born_charges_e": {"Al": 2.78, "O": -1.81, "Si": 3.22, "Y": 3.53}}, "run_times": ["r²SCAN+rVV10 relaxation, perturbation theory with a field and Allen–Feldman sums in our DFT code (103 atoms): 603 s on 16 vCPUs (AMD EPYC)."]}